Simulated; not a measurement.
{"fragment": "cyclo[CH2CH2CH2CH2CH]", "formula": "C5H9", "face": "hexagonal MoSi₂(10-11)", "about": "Part of a network of reactions for the thermal atomic layer deposition of MoSi2 on itself. The slab was cut from the crystal at rev-vdW-DF2's lattice (a = 4.612, c = 6.600 Å), and is 6.8 Å thick, with its lowest 45% of atoms held and Si outermost. In rev-vdW-DF2 it had the lowest surface energy, by only 0.7%, of 24 endings of 6 low-index faces that aren't polar, each in its smallest cell, at chemical potentials midway between those of the film's equilibria with its two neighbouring solids. In rev-vdW-DF2's tests of this slab with Cl, CO and an adatom, a finer k-mesh than the energies' moved an energy of adsorption by up to 0.02 eV (1.5%), a wider cell (where the site was the same) by 0.02 eV (1.3%), and more held layers by 0.03 eV (2.0%), where the percentages are of those energies' mean size. The solid MoSi2 of a cycle's reactions is the usual form, against which this one's static energy is +0.028 eV an atom in rev-vdW-DF2. The film is taken to be this form of the crystal, though it may grow in another, or be amorphous.", "method": "Plane-wave PAW DFT. rev-vdW-DF2 made the structures and vibrations, from starts that learned potentials proposed, and r²SCAN+rVV10, optB88-vdW and RPBE are single points on those structures. optB88-vdW is close kin to rev-vdW-DF2, so their agreement shows little, and RPBE has no dispersion, so it binds large fragments too weakly. A star marks what is adsorbed. Each fragment is alone in its cell on a clean face, where a film that grows is crowded and rough. Energies are electronic, with no zero-point energy unless they say so. The slab is Mo18Si42, with its lowest 27 atoms held, in a cell of 1.07 nm² by 25 Å, with a dipole correction. Its k-mesh is 2×2 shifted for structures and 3×3 for energies, which are extrapolated from a Gaussian smearing of 0.2 eV. Each energy had a search for lower electronic states. rev-vdW-DF2's also tested for a magnet, and the other methods have spin only where it found one. Free molecules and solids were relaxed in rev-vdW-DF2 too, in cells and meshes of their own, and each method has one cutoff for them and the slab. Atoms count as bonded within 1.22 times the sum of their covalent radii plus 0.1 Å, and hollows of different stacking aren't told apart. Wavenumbers are with the slab held still, so by the reduced mass the stretch of a bond to one of its atoms is too low, by up to about half where that atom is much the lighter.", "search": "The learned potential PET-MAD relaxed 112 starts, which were made by docking it at random sites. It then tried 96 changes to the lowest. Another learned potential relaxed 144 more starts. DFT relaxed 5 of the proposed structures.", "known_errors": ["Against 9 binding energies of H, O and small molecules on Ru, Rh and Ir, derived from measurements, the mean absolute error was 0.33 eV (29% of the mean size) in rev-vdW-DF2, 0.49 (43%) in r²SCAN+rVV10, 0.33 (29%) in optB88-vdW and 0.29 (25%) in RPBE. In rev-vdW-DF2, all of them were too strong. RPBE's error is mostly that of NH₃ and two alkanes, which it binds too weakly or not at all. In rev-vdW-DF2, 7 differences between them of over 0.2 eV (0.61 on average) were 25% off, and 100% had the right sign. So rev-vdW-DF2 missed our pass mark (0.2 eV and 25%, with differences under 50% off and 85% right in sign). Trends between faces are barely tested. No measured case had a halogen, a precursor or a large ligand, or was on Mo or a compound.", "A random 75 early fragments were searched again, about three times as hard and from another seed. In rev-vdW-DF2 that found a state over 0.1 eV lower (3% of a mean formation energy) in 6 of them, by at most 0.8 eV. The larger ones among them had had about 50 to 65 starts on PET-MAD, where later ones have 112."], "formation_energy_eV": {"reaction": "5 CH4(g) → cyclo[CH2CH2CH2CH2CH]* + 5.5 H2(g)", "rev-vdW-DF2": 3.13, "r²SCAN+rVV10": 3.53, "optB88-vdW": 3.1, "RPBE": 4.65, "range": "1.55 eV, 43% of their mean size (0.43 eV without RPBE)", "signs": "agree"}, "in_rev-vdW-DF2": {"bonded": "C to 1 Si", "bonds_to_the_slab_Å": {"C1–Si(s)": [1.93]}, "own_bonds_Å": {"C1–C3": 1.54, "C3–C6": 1.54, "C6–C9": 1.55, "C1–C12": 1.55, "C9–C12": 1.55}, "bader_charge_e": -0.6, "bader_charges_e": {"C1": -0.65, "C3": 0.04, "C6": 0.03, "C9": 0.03, "C12": 0.03}, "work_function_eV": {"clean": 5.07, "with_it": 4.54}, "largest_move_of_a_slab_atom_Å": 0.4, "poses_and_their_eV_above_it_on_the_structures_mesh": [["C to 1 Si", 0.0], ["C to 1 Si", 0.02], ["C to 1 Si", 0.05]], "structure_Å": "C1 0.00 0.00 1.83; H2 0.09 -1.10 1.90; C3 1.09 0.73 2.65; H4 2.07 0.76 2.17; H5 1.21 0.19 3.61; C6 0.50 2.13 2.90; H7 0.78 2.80 2.07; H8 0.90 2.58 3.82; C9 -1.04 1.94 2.94; H10 -1.54 2.66 2.28; H11 -1.45 2.12 3.95; C12 -1.31 0.48 2.49; H13 -1.51 -0.16 3.37; H14 -2.19 0.40 1.83; Si(s) 0.02 0.47 -0.04"}, "run_times": ["a search for a fragment's poses with the learned potential PET-MAD (74 atoms): 914 s on 16 vCPUs (Intel Xeon).", "relaxations with a learned potential, and not DFT (74 atoms): 19 s on one shared H100.", "rev-vdW-DF2 relaxation of a slab, 6 runs (60 to 74 atoms): 35 to 467 s each on 16 vCPUs (AMD EPYC, Intel Xeon).", "rev-vdW-DF2 single point on a slab, with a search for lower electronic states, 3 runs (60 to 74 atoms): 21 to 225 s each on 16 vCPUs (AMD EPYC, Intel Xeon).", "r²SCAN+rVV10 single point on a slab, with a search for lower electronic states, 2 runs (60 to 74 atoms): 62 to 94 s each on 16 vCPUs (AMD EPYC, Intel Xeon).", "optB88-vdW single point on a slab, with a search for lower electronic states, 2 runs (60 to 74 atoms): 33 to 38 s each on 16 vCPUs (AMD EPYC, Intel Xeon).", "RPBE single point on a slab, with a search for lower electronic states, 2 runs (60 to 74 atoms): 33 to 43 s each on 16 vCPUs (Intel Xeon).", "rev-vdW-DF2 force constants of an adsorbate by finite differences in the DFT code, 3 runs (74 atoms): 210 to 509 s each on 16 vCPUs (AMD EPYC)."]}